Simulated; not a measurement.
{"formula": "Rb4Au2IBr", "space_group": "P2/m", "property": "effective masses", "method": {"name": "r²SCAN+rVV10 without spin–orbit coupling or phonons, as the bare bands' conductivity masses, averaged over each edge's carriers at 300 K", "program": "The DFT code and BoltzTraP2 26.3.1", "known_error": "We have no test on bands as narrow as its holes', whose masses depend strongly on the functional, and whose real carriers often hop as small polarons, while in our tests the electrons' masses of 12 semiconductors were 8% off HSE06's."}, "notes": ["A carrier's mass is the harmonic mean over directions.", "The distance to the next band is the least at one k-point, among the states within 0.1 eV of the edge.", "Spin–orbit coupling on its heavy atoms can change the masses markedly.", "Coordinates of k are in the reciprocal axes of the conventional cell.", "The remaining notes are on the crystal's structure and ground state.", "In our tests on compounds of Rh, Ir, Pd, Pt or Au with oxygen or a halogen, the gap in r²SCAN+rVV10 was typically 30 to 50% narrower than HSE06's, which may itself be too wide."], "structure": {"cell": {"a": 8.528, "b": 4.919, "c": 8.57, "beta": 109.34}, "sites": [["Rb", "2m", 0.2622, 0, 0.7594], ["Rb", "2n", 0.2577, 0.5, 0.2471], ["Au", "1a", 0, 0, 0], ["Au", "1e", 0.5, 0.5, 0], ["I", "1f", 0, 0.5, 0.5], ["Br", "1g", 0.5, 0, 0.5]], "relaxed_in": "r²SCAN+rVV10", "starting_structure": "a calculated one from the Alexandria database"}, "values": {"electron_mass_mₑ": 0.56, "electron_masses_by_direction_mₑ": {"along b": 0.47, "along a": 0.51, "normal to the ab plane": 0.8}, "electron_density_of_states_mass_mₑ": 0.83, "effective_density_of_conduction_states_at_300_K_per_cm3": 1.9e+19, "conduction_bottom_at": "zone-boundary point k = (0.5, 0.5, 0)", "distance_to_the_next_conduction_band_eV": 0.04, "hole_mass_mₑ": 5.6, "hole_masses_by_direction_mₑ": {"along b": 2.9, "at 15° from a": 7.2, "at 15° from the normal to the ab plane": 20}, "hole_density_of_states_mass_mₑ": 5.9, "effective_density_of_valence_states_at_300_K_per_cm3": 3.6e+20, "valence_top_at": "zone-boundary point k = (0.5, 0.5, 0)", "distance_to_the_next_valence_band_eV": 0.17}, "ground_state": {"method": "r²SCAN+rVV10", "program": "dft", "energy_above_hull_meV_per_atom": 67, "magnetic_order": "none"}, "run_times": {"this_property": ["r²SCAN+rVV10 single point with band energies (8 atoms, 32 k-points, bands at 46 k-points): 30 s on 4 vCPUs (Intel Xeon).", "r²SCAN+rVV10 single point with band energies, 5 runs (8 atoms, 32 k-points): from 11 s (bands at 173 k-points) to 21 s (bands at 320 k-points) on 16 vCPUs (Intel Xeon), summing to 78 s.", "BoltzTraP2, band interpolation and Boltzmann transport (8 atoms, 4 bands, 713 irreducible k-points): 18 s on 4 vCPUs (AMD EPYC).", "Together these used 24 vCPU-minutes."]}}